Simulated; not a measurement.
{"formula": "Mg3Ag7In2", "space_group": "I4/mmm", "property": "plasma frequency and Fermi velocity", "method": {"name": "r²SCAN", "program": "The DFT code and BoltzTraP2 26.3.1", "known_error": "In our tests on 28 metals, its plasma frequencies missed the measured ones by 13% in the median and were mostly too high, most of all in the magnets Fe and FeSn, at 1.7 and 2.6 times the measured."}, "notes": ["BoltzTraP2 interpolated the bands from 638 irreducible k-points. The sums over the Fermi surface are at 300 K, without spin–orbit coupling. The plasma frequency is Drude's, unscreened. All electrons are taken to have one mean free path λ, which isn't calculated. Correlations that make electrons heavier are left out."], "structure": {"cell": {"a": 4.732, "c": 19.647}, "sites": [["Mg", "2a", 0, 0, 0], ["Mg", "4e", 0, 0, 0.3374], ["Ag", "2b", 0, 0, 0.5], ["Ag", "4d", 0, 0.5, 0.25], ["Ag", "8g", 0, 0.5, 0.0805], ["In", "4e", 0, 0, 0.1656]], "relaxed_in": "r²SCAN", "starting_structure": "a calculated one from the Alexandria database"}, "values": {"plasma_frequency_eV": 7.31, "rms_fermi_velocity_1e5_m_per_s": 12.4, "resistivity_times_mean_free_path_1e-16_ohm_m2": 11.8, "lowest_plasma_frequency_eV": 6.6, "highest_plasma_frequency_eV": 7.63, "resistivity_times_mean_free_path_along_best_axis_1e-16_ohm_m2": 10.7, "resistivity_times_mean_free_path_along_worst_axis_1e-16_ohm_m2": 14.9}, "ground_state": {"method": "r²SCAN", "program": "dft", "energy_above_hull_meV_per_atom": 1, "magnetic_order": "none"}, "notes_on_the_results": {"notes": ["The plasma frequency is 7.63 eV in the ab plane and 6.60 along c, with a root mean square of 7.31. On their own k-mesh, these sums have 0.24 states per eV and atom at the Fermi level.", "The resistivity times λ is 10.7 × 10⁻¹⁶ Ω m² in the ab plane and 14.9 along c, with a harmonic mean of 11.8."]}, "run_times": {"this_property": ["r²SCAN single point with band energies (12 atoms, 243 k-points, bands at 46 k-points): 21 s on 4 vCPUs (AMD EPYC).", "r²SCAN single point with band energies, 6 runs (12 atoms, 243 k-points): from 10 s (bands at 108 k-points) to 29 s (bands at 320 k-points) on 16 vCPUs (AMD EPYC), summing to 2.1 min.", "BoltzTraP2, band interpolation and Boltzmann transport, 4 runs (12 atoms, 7 bands): from 12 s (108 irreducible k-points) to 19 s (638 irreducible k-points) on 4 vCPUs (AMD EPYC), summing to 66 s.", "Together these used 39 vCPU-minutes."]}}